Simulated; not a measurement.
{"formula": "Sc6RuAl3", "space_group": "P2_1/m", "property": "relaxed structure and formation energy", "method": {"name": "r²SCAN", "program": "dft", "known_error": "On alloys and other crystals with few anions or none in our tests, it missed measured formation enthalpies by 0.05 eV per atom and volumes by 1.5% on average. Its competing phases and elements may have used any of our builds. Put on one zero, their energies agreed within 0.13 meV per atom in nine of ten, but about one magnetic run in fifty ended in another state."}, "notes": ["A learned potential took the relaxation's first steps, and DFT finished it. No distortion of lower symmetry was looked for, except any that an order of spins or orbitals brings, so the crystal may be unstable against one.", "The hull is built from a list of measured and predicted phases of these elements, in the same method. Most of those were relaxed by a learned potential and then loosely by DFT, which in a few left the potential's cell as it was.", "In our tests the cohesive energies of 22 transition metals missed by 0.4 eV per atom on average, and a compound carries its elements' errors in proportion.", "The states at the Fermi level are averaged over about 0.1 eV.", "A label such as Sc1 counts that element's sites, in the structure's order.", "The formation energy is relative to hcp Sc (ferromagnetic in r²SCAN, unlike the real metal; the moments lower that metal by about 40 meV per Sc atom), hcp Ru and fcc Al.", "Our list of phases has no other structure of this formula, so none was compared."], "caution": "Some of these results are doubtful; see the notes after them.", "values": {"formation_energy_eV_per_atom": -0.442, "energy_above_hull_meV_per_atom": 33, "cohesive_energy_eV_per_atom": 4.57, "band_gap_eV": 0.0, "states_at_fermi_level_per_eV_per_atom": 0.57, "unenhanced_sommerfeld_coefficient_mJ_per_K2_per_mol_of_atoms": 1.34, "density_g_per_cm3": 3.79, "volume_Å3_per_atom": 19.8, "magnetic_order": "antiferromagnetic", "kind_of_order_is_decided_in_this_method": false, "net_moment_μB_per_formula_unit": 0.0, "dimensions_of_bonding": 3, "is_polar": false, "nearest_neighbours_Å": {"Sc–Ru": 2.67, "Sc–Al": 2.85}, "neighbours": {"Sc1": "7 Al at 2.85 to 3.13 Å and 5 Sc at 3.10 to 3.34 Å [anticuboctahedron]", "Sc2 and Sc5": "3 Ru at 2.75 to 2.87 Å, 4 Al at 2.86 to 3.45 Å and 7 Sc at 3.07 to 3.54 Å", "Sc3": "4 Al (1 at 3.02, 2 at 3.03 and 1 at 3.29 Å) and 8 Sc at 3.06 to 3.31 Å", "Sc4": "1 Ru at 2.67 Å, 4 Al (1 at 2.85, 2 at 2.96 and 1 at 3.31 Å) and 7 Sc at 3.06 to 3.44 Å [anticuboctahedron]", "Sc6": "1 Ru at 2.69 Å, 5 Al at 2.87 to 3.05 Å and 6 Sc at 3.10 to 3.54 Å", "Ru": "8 Sc at 2.67 to 2.87 Å [cube]", "Al1": "8 Sc at 2.85 to 3.11 Å and 3 Al (1 at 3.08 and 2 at 3.11 Å)", "Al2": "11 Sc at 2.96 to 3.45 Å and 1 Al at 3.08 Å [anticuboctahedron]", "Al3": "9 Sc at 2.87 to 3.29 Å and 2 Al at 3.11 Å"}, "shortest_distances_of_other_pairs_Å": {"Ru–Ru": 3.33, "Ru–Al": 3.52}, "lowest_mixture_of_other_formulas": [{"formula": "Sc2Al", "space_group": "P6_3/mmc", "share_of_atoms": 0.6, "formation_energy_eV_per_atom": -0.376, "structure_is_from": "the Materials Project"}, {"formula": "Sc2RuAl", "space_group": "P4/mmm", "share_of_atoms": 0.4, "formation_energy_eV_per_atom": -0.622, "structure_is_by_analogy": true}], "energy_above_that_mixture_meV_per_atom": 33}, "structure": {"cell": {"a": 8.288, "b": 4.822, "c": 10.503, "beta": 109.31}, "sites": [["Sc", "2e", 0.0377, 0.25, 0.4169], ["Sc", "2e", 0.2706, 0.25, 0.0056], ["Sc", "2e", 0.3655, 0.25, 0.3373], ["Sc", "2e", 0.3994, 0.25, 0.6384], ["Sc", "2e", 0.6486, 0.25, 0.1834], ["Sc", "2e", 0.8241, 0.25, 0.8335], ["Ru", "2e", 0.5423, 0.25, 0.9062], ["Al", "2e", 0.1033, 0.25, 0.7195], ["Al", "2e", 0.7304, 0.25, 0.5277], ["Al", "2e", 0.9721, 0.25, 0.1223]], "relaxed_in": "r²SCAN", "before_relaxation": {"source": "a calculated one from the Alexandria database", "space_group": "P2_1/m", "cell": {"a": 8.313, "b": 4.807, "c": 10.536, "beta": 109.28}, "sites": [["Sc", "2e", 0.0379, 0.25, 0.417], ["Sc", "2e", 0.2699, 0.25, 0.0063], ["Sc", "2e", 0.3642, 0.25, 0.3371], ["Sc", "2e", 0.3985, 0.25, 0.6372], ["Sc", "2e", 0.6493, 0.25, 0.184], ["Sc", "2e", 0.8247, 0.25, 0.8337], ["Ru", "2e", 0.5421, 0.25, 0.906], ["Al", "2e", 0.104, 0.25, 0.72], ["Al", "2e", 0.7303, 0.25, 0.5276], ["Al", "2e", 0.9725, 0.25, 0.1228]]}}, "notes_on_the_results": {"notes": ["The magnetic order is undecided, since the lowest states are too close to rank with confidence. DFT often gives a metal weak moments that the real one lacks, so this one's may not be real."]}, "run_times": {"relaxation_and_ground_state": ["The learned potential PET-MAD, first guess at the structure, which DFT may not use (20 atoms): 9 s on 4 vCPUs (Intel Xeon).", "r²SCAN single point (20 atoms, 24 k-points, spin-polarised): 36 s on 4 vCPUs (AMD EPYC).", "r²SCAN single point, 27 runs: from 9 s (20 atoms, 96 k-points, light settings) to 1.9 min (40 atoms, 48 k-points, spin-polarised, light settings) on 16 vCPUs, summing to 26 min.", "r²SCAN relaxation (20 atoms, 96 k-points, spin-polarised, 6 steps): 59 s on 16 vCPUs (AMD EPYC).", "r²SCAN single point with band energies (40 atoms, 120 k-points, bands at 107 k-points, spin-polarised): 3.1 min on 16 vCPUs (AMD EPYC).", "Together these used 8.1 vCPU-hours."]}}